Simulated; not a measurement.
{"subject": "A step of wet etching: the Zr–N bond of ZrF₃–NH₂, attacked in water by HF with H₃O⁺, with 3 further water molecules", "context": "The cluster is a free molecule that stands for one site of the oxidised surface of a nitride of Zr, with no lattice to hold it. A metal starts with at most four neighbours here, fewer than it has in many solids, and so may react far more easily than its film. Its levels include its uptake of water, which is taken to be fast, so they aren't like for like with a nonmetal's. It can take up only the case's own few waters, which it shares with any second metal, so it may still have too few. The etchant is met in acidified HF. Clusters and etchants are crossed systematically, so this needn't be a workable etch, and one step's rate isn't a film's etch rate.", "cluster_smiles": "[F][Zr:1]([F])([F])[NH2:2]", "etchant_smiles": "[FH:3].[OH3+]", "numbered_atoms": "1 is the centre, 2 leaves it, and 3 or an atom like it attacks. Protons on N, O, S and halogens are free to move, so the names are of the starting forms.", "total_charge": 1, "method": {"search": "A learned potential (OrbMol-v2), with a correction for the solvent that we fitted to DFT, searched at random for the complexes, intermediates and saddles, with protons passing directly or by way of the other molecules. It kept only paths on which the named etchant breaks the named bond, though a water may bind the centre too, and which leave the cluster's other bonds whole. So an attack by another of the molecules, on another bond or on a capping group may be faster. Most of that search ran on a quicker network that we taught to copy the potential, which then refined the lowest. A second search tried more of the waters on each metal, and other ways of sharing them and their protons, at the minima and saddles of the likelier paths, and a third did so again at those that then seemed to decide the barrier. DFT converged those that seemed clearly lower, and ωB97M-V chose among them. B3LYP-D4 binds each of a metal's ligands about 10 kJ/mol more weakly than ωB97M-V. That, and its liking for H₃O⁺, were then allowed for in choosing those forms, the paths and the side wells. All structures are closed shells, so no path by way of radicals, or of the solid's own electrons and holes, was searched.", "structures_and_vibrations": "B3LYP-D4 in PySCF, in a C-PCM continuum of water with SMD's radii (but at least 2 Å for metals), then converged the lowest candidates, followed each saddle downhill to both its ends by relaxations in short steps, and gave the vibrations, by differences of its forces. Its basis is def2-SVP on H to F, and def2-TZVP on heavier atoms without the main groups' f functions, with diffuse functions on N, chalcogens and halogens. Every structure, vibration and energy here is from DFT or beyond. ", "energies": "Final energies are single points by PySCF, in the def2-TZVPD basis with density fitting, in SMD's continuum of water at 25 °C, with SMD18's radii for Br and I and at least 2 Å for each metal. Elements past Kr have def2's scalar-relativistic core potentials, and there is no other relativity, no spin–orbit coupling and no counterpoise correction. The second continuum is C-PCM, with 1.2 times the van der Waals radii (1.32 Å for H, and at least 2.4 Å for metals) and no surface tensions. The values in a vacuum are on the same structures. There most ions with two or more negative charges don't bind their last electrons, which only the basis holds in. CCSD(T) is a composite estimate of its basis limit in a vacuum, with ωB97M-V's solvation energy added: Hartree–Fock in quadruple zeta, MP2's correlation extrapolated from triple and quadruple zeta (both by PySCF), and Psi4's DLPNO-CCSD(T) less its local MP2 in triple zeta, with its normal cut-offs, but for a tight one on pairs and looser ones on triples. The bases are jun-cc-pV(n+d)Z for H, B to F and Al to Cl, cc-pwCVnZ for the d block, and aug-cc-pwCVnZ less its highest diffuse shell for the heavier p block, with core potentials from Cu on. The d block's outer cores and the heavier p block's d shells are correlated, and other cores are frozen. On 14 small reactions of ours, the local approximation was 0.014 eV (0.6% of their mean size) from canonical CCSD(T) on average, and at most 0.04 eV (3%), and bound every complex a little too weakly.", "charges_and_bond_orders": "Charges, Wiberg's bond orders (both in intrinsic atomic orbitals) and frontier levels are ωB97M-V's in SMD. Atoms are numbered by their lines in that point's own structure, and angles are in degrees.", "free_energies": "A free energy adds to each method's energy the zero-point and thermal terms of a rigid rotor and harmonic oscillator, with Grimme's free-rotor entropy for soft modes, at 1 mol/L. Each state is the lowest arrangement that was found for it, with no symmetry number or entropy of conformers, so values are for one bond. Changes of conformer and of hydrogen bonds, the moves of protons away from an intermediate's centre or within the reactants' and products' complexes, and a metal's uptake of water are all taken to be fast.", "barriers_and_rates": "The barrier is the largest rise in free energy along the path, from the separate reactants, their complex, or any intermediate that is reached before that rise's top. B3LYP-D4, with estimated thermal terms, judges which minima off the path are so reached. But where such a minimum seemed deep enough to raise the barrier, and its way in lay within about 30 kJ/mol of that top, ωB97M-V at 25 °C settles it for all methods. Every method's barrier is along the path that is lowest by ωB97M-V, which needn't be its own lowest. Rates are Eyring's, with no tunnelling or recrossing. The continuum is that of pure water at 25 °C at every temperature, which is a rough stand-in for a hot or concentrated bath, and its own entropy is counted in the energy. Bringing molecules together costs a gas's entropy here, so a barrier from the separate reactants probably grows too fast with temperature, by roughly 15 kJ/mol in 100 K, and these rates give no reliable activation energy."}, "known_errors": "These calculations missed their check against measurements, in every method. On 31 measured rates of molecules in water, ωB97M-V's barriers are 13 kJ/mol (17%) off on average, which is over a hundredfold in rate. It orders 49 of 53 clearly different pairs of molecules' rates rightly, but its differences are about as far off as the measured ones are large. Against 19 etch rates of Si, Ge and their compounds, each taken as one site's barrier, it's 27 kJ/mol (30%) off, and orders only 16 of 21 clear pairs rightly, so it doesn't predict selectivities. Its 22 activation energies are 30 kJ/mol (51%) too low on average. No molecule tested an oxidation, fluoride's attack on Si, or any bond of Si or Ge but Si–O, and nothing tested HfO₂, ZrO₂, a low-k film or any III–V compound but AlN. For metals, ωB97M-V's barriers are 15 kJ/mol (29%) too low on average for eight exchanges on dissolved Al and Ga. Against nine etch rates of metals' oxides they are 44 (54%) too low, and order only 8 of 14 clear pairs rightly. In our own tests, three new searches in place of the one, with an earlier and less thorough way of following them up, moved 102 barriers by 4 kJ/mol (6%) on average, 13 of them by over 10, and by at most 26. Converging and vibrating the structures again in a triple-zeta basis on every atom moved 21 smaller cases' barriers by 1.2 kJ/mol (1.4%) on average, and by at most 4. The forces leave out the grid's response. Adding it, on a finer grid, moved 34 structures' free energies by 0.3 kJ/mol on average (0.4% of a typical barrier), and by at most 3.", "separate_reactants": {"about": "The zero of every level is the cluster alone at 1 mol/L, and the etchant together with its waters at 1 mol/L, each in the continuum. That leaves out the coming together of HF and H₃O⁺ from a dilute bath, whose free energy is +21 kJ/mol by ωB97M-V at 1 mol/L, from three waters round each. Its metal has taken up no more water there, so the other levels include any that it then binds.", "cluster": {"centre": "Zr2", "centre's_charge": 2.0, "centre's_neighbours": [{"atoms": "Zr2–N1", "group": "NH₂, which leaves", "length_ang": 2.019, "bond_order": 1.03, "charge": -0.97, "hydrogen_bonds_accepted": 0}, {"atoms": "Zr2–F3", "group": "F", "length_ang": 1.951, "bond_order": 0.75, "charge": -0.55, "hydrogen_bonds_accepted": 0, "angle_from_the_leaving_atom": 108}, {"atoms": "Zr2–F4", "group": "F", "length_ang": 1.948, "bond_order": 0.76, "charge": -0.55, "hydrogen_bonds_accepted": 0, "angle_from_the_leaving_atom": 109}, {"atoms": "Zr2–F5", "group": "F", "length_ang": 1.958, "bond_order": 0.73, "charge": -0.56, "hydrogen_bonds_accepted": 0, "angle_from_the_leaving_atom": 107}], "highest_filled_eV": -9.881, "lowest_empty_eV": 0.636}, "etchant_with_its_waters": {"molecules": "HF + H₃O⁺ + 3 H₂O", "highest_filled_eV": -12.274, "imaginary_modes_counted_as_real_per_cm": ["30i"]}}, "mechanism": "binding first: the metal takes a new group, beside its waters or in place of one, and the bond breaks afterwards", "lowest_path_found": [{"point": "the reactants' complex", "molecules": "ZrH₉NO₃F₃⁺ + HF + H₂O", "free_energy_at_25_C_kJ_per_mol": {"ωB97M-V": -166.1, "PBE0-D3(BJ)": -137.0, "r²SCAN-D4": -157.8, "LC-ωPBE-D3(BJ)": -156.1, "ωB97M-V in C-PCM": -183.7}, "energy_without_thermal_terms_by_ωB97M-V_kJ_per_mol": -250.7, "centre": "Zr2", "centre's_charge": 1.9, "centre's_neighbours": [{"atoms": "Zr2–N5", "group": "NH₃, which leaves", "length_ang": 2.335, "bond_order": 0.41, "charge": -0.77, "hydrogen_bonds_accepted": 0}, {"atoms": "Zr2–F1", "group": "F", "length_ang": 1.972, "bond_order": 0.7, "charge": -0.56, "hydrogen_bonds_accepted": 0, "angle_from_the_leaving_atom": 77}, {"atoms": "Zr2–F3", "group": "F", "length_ang": 2.005, "bond_order": 0.63, "charge": -0.55, "hydrogen_bonds_accepted": 1, "angle_from_the_leaving_atom": 76}, {"atoms": "Zr2–F4", "group": "F", "length_ang": 1.969, "bond_order": 0.71, "charge": -0.56, "hydrogen_bonds_accepted": 0, "angle_from_the_leaving_atom": 78}, {"atoms": "Zr2–O7", "group": "OH₂", "length_ang": 2.324, "bond_order": 0.31, "charge": -0.7, "hydrogen_bonds_accepted": 0, "angle_from_the_leaving_atom": 135}, {"atoms": "Zr2–O9", "group": "OH₂", "length_ang": 2.308, "bond_order": 0.33, "charge": -0.7, "hydrogen_bonds_accepted": 0, "angle_from_the_leaving_atom": 129}, {"atoms": "Zr2–O10", "group": "OH₂", "length_ang": 2.305, "bond_order": 0.33, "charge": -0.7, "hydrogen_bonds_accepted": 0, "angle_from_the_leaving_atom": 135}]}, {"point": "saddle 1", "what": "Between the two ends of its descents, Zr2–F6 forms and H13 moves from F6 to O8.", "unstable_mode_per_cm": "99i", "that_mode_mostly_changes": ["Zr2–F6"], "free_energy_at_25_C_kJ_per_mol": {"ωB97M-V": -152.8, "PBE0-D3(BJ)": -115.0, "r²SCAN-D4": -139.7, "LC-ωPBE-D3(BJ)": -138.4, "ωB97M-V in C-PCM": -184.7}, "energy_without_thermal_terms_by_ωB97M-V_kJ_per_mol": -228.8, "centre": "Zr2", "centre's_charge": 1.86, "centre's_neighbours": [{"atoms": "Zr2–N5", "group": "NH₃, which leaves", "length_ang": 2.333, "bond_order": 0.41, "charge": -0.77, "hydrogen_bonds_accepted": 0}, {"atoms": "Zr2–F1", "group": "F", "length_ang": 2.006, "bond_order": 0.63, "charge": -0.57, "hydrogen_bonds_accepted": 1, "angle_from_the_leaving_atom": 77}, {"atoms": "Zr2–F3", "group": "F", "length_ang": 1.968, "bond_order": 0.72, "charge": -0.55, "hydrogen_bonds_accepted": 0, "angle_from_the_leaving_atom": 78}, {"atoms": "Zr2–F4", "group": "F", "length_ang": 1.982, "bond_order": 0.68, "charge": -0.57, "hydrogen_bonds_accepted": 0, "angle_from_the_leaving_atom": 78}, {"atoms": "Zr2–F6", "group": "FH", "length_ang": 2.741, "bond_order": 0.11, "charge": -0.54, "hydrogen_bonds_accepted": 0, "angle_from_the_leaving_atom": 71}, {"atoms": "Zr2–O7", "group": "OH₂", "length_ang": 2.344, "bond_order": 0.3, "charge": -0.7, "hydrogen_bonds_accepted": 0, "angle_from_the_leaving_atom": 138}, {"atoms": "Zr2–O9", "group": "OH₂", "length_ang": 2.29, "bond_order": 0.33, "charge": -0.7, "hydrogen_bonds_accepted": 0, "angle_from_the_leaving_atom": 134}, {"atoms": "Zr2–O10", "group": "OH₂", "length_ang": 2.357, "bond_order": 0.29, "charge": -0.7, "hydrogen_bonds_accepted": 0, "angle_from_the_leaving_atom": 138}], "other_changing_bonds": [{"atoms": "F6–H13", "length_ang": 1.026, "bond_order": 0.54}, {"atoms": "O8–H13", "length_ang": 1.385, "bond_order": 0.27}]}, {"point": "intermediate 1", "what": "an intermediate with the bond whole, and a new group other than water on the metal", "molecules": "ZrH₅NOF₄ + H₃O⁺ + 2 H₂O", "free_energy_at_25_C_kJ_per_mol": {"ωB97M-V": -179.0, "PBE0-D3(BJ)": -158.7, "r²SCAN-D4": -171.1, "LC-ωPBE-D3(BJ)": -175.4, "ωB97M-V in C-PCM": -203.8}, "energy_without_thermal_terms_by_ωB97M-V_kJ_per_mol": -256.5, "centre": "Zr2", "centre's_charge": 1.92, "centre's_neighbours": [{"atoms": "Zr2–N5", "group": "NH₃, which leaves", "length_ang": 2.358, "bond_order": 0.35, "charge": -0.81, "hydrogen_bonds_accepted": 0}, {"atoms": "Zr2–F1", "group": "F", "length_ang": 2.001, "bond_order": 0.65, "charge": -0.55, "hydrogen_bonds_accepted": 1, "angle_from_the_leaving_atom": 174}, {"atoms": "Zr2–F3", "group": "F", "length_ang": 1.973, "bond_order": 0.7, "charge": -0.57, "hydrogen_bonds_accepted": 0, "angle_from_the_leaving_atom": 85}, {"atoms": "Zr2–F4", "group": "F", "length_ang": 2.032, "bond_order": 0.56, "charge": -0.57, "hydrogen_bonds_accepted": 1, "angle_from_the_leaving_atom": 82}, {"atoms": "Zr2–F6", "group": "F", "length_ang": 1.961, "bond_order": 0.74, "charge": -0.55, "hydrogen_bonds_accepted": 0, "angle_from_the_leaving_atom": 85}, {"atoms": "Zr2–O10", "group": "OH₂", "length_ang": 2.241, "bond_order": 0.37, "charge": -0.71, "hydrogen_bonds_accepted": 0, "angle_from_the_leaving_atom": 85}]}, {"point": "saddle 2", "what": "Between the two ends of its descents, Zr2–N5 breaks and H14 moves from O7 to N5.", "unstable_mode_per_cm": "166i", "that_mode_mostly_changes": ["N5–H14", "Zr2–N5"], "free_energy_at_25_C_kJ_per_mol": {"ωB97M-V": -127.2, "PBE0-D3(BJ)": -101.2, "r²SCAN-D4": -120.4, "LC-ωPBE-D3(BJ)": -118.9, "ωB97M-V in C-PCM": -136.3}, "energy_without_thermal_terms_by_ωB97M-V_kJ_per_mol": -207.1, "centre": "Zr2", "centre's_charge": 1.9, "centre's_neighbours": [{"atoms": "Zr2–N5", "group": "NH₃, which leaves", "length_ang": 3.031, "bond_order": 0.1, "charge": -0.84, "hydrogen_bonds_accepted": 1}, {"atoms": "Zr2–F1", "group": "F", "length_ang": 1.973, "bond_order": 0.7, "charge": -0.56, "hydrogen_bonds_accepted": 0, "angle_from_the_leaving_atom": 66}, {"atoms": "Zr2–F3", "group": "F", "length_ang": 1.972, "bond_order": 0.7, "charge": -0.57, "hydrogen_bonds_accepted": 0, "angle_from_the_leaving_atom": 79}, {"atoms": "Zr2–F4", "group": "F", "length_ang": 2.055, "bond_order": 0.52, "charge": -0.56, "hydrogen_bonds_accepted": 1, "angle_from_the_leaving_atom": 80}, {"atoms": "Zr2–F6", "group": "F", "length_ang": 1.968, "bond_order": 0.73, "charge": -0.55, "hydrogen_bonds_accepted": 0, "angle_from_the_leaving_atom": 153}, {"atoms": "Zr2–O7", "group": "OH₂", "length_ang": 2.295, "bond_order": 0.31, "charge": -0.71, "hydrogen_bonds_accepted": 0, "angle_from_the_leaving_atom": 60}, {"atoms": "Zr2–O10", "group": "OH₂", "length_ang": 2.27, "bond_order": 0.35, "charge": -0.7, "hydrogen_bonds_accepted": 0, "angle_from_the_leaving_atom": 132}], "other_changing_bonds": [{"atoms": "N5–H14", "length_ang": 1.874, "bond_order": 0.09}]}, {"point": "the products' complex", "molecules": "ZrH₄O₂F₄ + NH₄⁺ + 2 H₂O", "free_energy_at_25_C_kJ_per_mol": {"ωB97M-V": -228.5, "PBE0-D3(BJ)": -204.6, "r²SCAN-D4": -216.1, "LC-ωPBE-D3(BJ)": -225.0, "ωB97M-V in C-PCM": -263.3}, "energy_without_thermal_terms_by_ωB97M-V_kJ_per_mol": -302.1, "centre": "Zr2", "centre's_charge": 1.91, "centre's_neighbours": [{"atoms": "Zr2–N5", "group": "NH₄, which leaves", "length_ang": 4.221, "bond_order": 0, "charge": -0.61, "hydrogen_bonds_accepted": 0}, {"atoms": "Zr2–F1", "group": "F", "length_ang": 2.012, "bond_order": 0.6, "charge": -0.58, "hydrogen_bonds_accepted": 1}, {"atoms": "Zr2–F3", "group": "F", "length_ang": 1.969, "bond_order": 0.72, "charge": -0.56, "hydrogen_bonds_accepted": 0}, {"atoms": "Zr2–F4", "group": "F", "length_ang": 1.986, "bond_order": 0.67, "charge": -0.59, "hydrogen_bonds_accepted": 0}, {"atoms": "Zr2–F6", "group": "F", "length_ang": 1.97, "bond_order": 0.72, "charge": -0.56, "hydrogen_bonds_accepted": 0}, {"atoms": "Zr2–O7", "group": "OH₂", "length_ang": 2.264, "bond_order": 0.34, "charge": -0.72, "hydrogen_bonds_accepted": 0}, {"atoms": "Zr2–O9", "group": "OH₂", "length_ang": 2.246, "bond_order": 0.36, "charge": -0.72, "hydrogen_bonds_accepted": 0}]}], "barrier": {"at_25_C_kJ_per_mol": {"ωB97M-V": 51.8, "PBE0-D3(BJ)": 57.5, "r²SCAN-D4": 50.8, "LC-ωPBE-D3(BJ)": 56.5, "ωB97M-V in C-PCM": 67.5}, "range_over_the_methods_kJ_per_mol": 16.7, "that_range_as_percent_of_ωB97M-V's_barrier": 32, "by_ωB97M-V_it_runs": "from intermediate 1 to saddle 2", "its_parts_by_ωB97M-V_kJ_per_mol": {"energy_in_a_vacuum": 155.6, "the_continuum": -106.2, "zero_point_energy": -0.2, "thermal_enthalpy": -2.1, "minus_T_times_entropy": 4.7}, "the_same_rise_by_the_structures'_B3LYP-D4_kJ_per_mol": 62.4}, "rates": [{"celsius": 25, "barrier_by_ωB97M-V_kJ_per_mol": 51.8, "log10_of_the_rate_per_second_with_1_mol_per_L_of_etchant_with_its_parts_together": {"ωB97M-V": 3.7, "PBE0-D3(BJ)": 2.7, "r²SCAN-D4": 3.9, "LC-ωPBE-D3(BJ)": 2.9, "ωB97M-V in C-PCM": 1.0}}, {"celsius": 80, "barrier_by_ωB97M-V_kJ_per_mol": 52.4, "log10_of_the_rate_per_second_with_1_mol_per_L_of_etchant_with_its_parts_together": {"ωB97M-V": 5.1, "PBE0-D3(BJ)": 4.3, "r²SCAN-D4": 5.3, "LC-ωPBE-D3(BJ)": 4.4, "ωB97M-V in C-PCM": 2.8}}], "net_reaction": {"about": "That bond's reaction with the neutral reagent, between separate molecules in the continuum with no explicit water, each at 1 mol/L but for water, which is pure. Against eight measured equilibria, ωB97M-V's net reactions are 28 kJ/mol (109%) too favourable for the four in which HF replaces a borate's OH, and 6 (47%) off on average for the rest. Against the NBS tables (Wagman et al., J. Phys. Chem. Ref. Data 11, Suppl. 2, 1982), ωB97M-V in SMD hydrates a lone HF 14 kJ/mol (43%) too weakly, and a water 4 kJ/mol (16%) too strongly, which by itself makes the side with HF too high.", "smiles": "F + [NH2][Zr]([F])([F])[F] >> N + [F][Zr]([F])([F])[F]", "free_energy_at_25_C_kJ_per_mol": {"ωB97M-V": -114.7, "PBE0-D3(BJ)": -110.2, "r²SCAN-D4": -118.5, "LC-ωPBE-D3(BJ)": -118.8, "CCSD(T)": -113.5, "ωB97M-V in C-PCM": -104.1}, "energy_without_thermal_terms_by_ωB97M-V_kJ_per_mol": -117.9}, "starts_in_the_search": 10516, "series": ["MF₃–NH₂, in which what changes is the element M", "ZrF₃–NH₂ with each etchant"], "structures_ang": {"the separate cluster": ["N 1.111 -0.563 -0.084", "Zr -0.658 0.401 0.059", "F -1.126 1.073 -1.712", "F -0.545 1.754 1.455", "F -2.010 -0.934 0.532", "H 1.375 -1.161 -0.870", "H 1.853 -0.569 0.619"], "the reactants' complex": ["F 0.562 0.996 -2.391", "Zr -0.032 0.819 -0.518", "F 1.293 0.201 0.855", "F -1.145 2.311 0.122", "N 1.508 2.571 -0.410", "F -0.517 -2.823 1.082", "O -1.956 0.402 -1.754", "O 1.448 -2.084 2.184", "O 0.295 -1.383 -1.129", "O -1.416 -0.238 0.992", "H 1.240 3.350 -1.020", "H 2.445 2.276 -0.700", "H 0.357 -2.549 1.630", "H -2.820 0.591 -1.353", "H -1.986 0.769 -2.653", "H 1.596 2.951 0.537", "H 1.333 -1.973 3.143", "H 1.514 -1.174 1.804", "H 0.024 -2.067 -0.478", "H -0.076 -1.657 -1.984", "H -2.372 -0.081 0.934", "H -1.294 -1.207 1.107"], "saddle 1": ["F -1.385 -0.327 -0.538", "Zr 0.604 -0.143 -0.356", "F 1.301 -0.596 -2.140", "F 1.850 1.217 0.370", "N 0.031 1.759 -1.579", "F -0.699 1.622 1.287", "O 2.552 -1.277 0.290", "O -3.019 1.432 0.684", "O 0.211 -0.849 1.787", "O 0.294 -2.475 -0.495", "H -0.634 1.554 -2.331", "H 0.852 2.187 -2.015", "H -1.708 1.591 1.102", "H 2.733 -2.143 -0.110", "H 3.377 -0.767 0.245", "H -0.399 2.476 -0.988", "H -2.883 0.642 0.122", "H -3.604 1.150 1.406", "H -0.154 -0.151 2.360", "H 0.953 -1.251 2.269", "H 0.167 -2.813 -1.398", "H -0.441 -2.836 0.028"], "intermediate 1": ["F 0.067 1.783 1.614", "Zr -1.119 1.414 0.045", "F -0.736 3.018 -1.037", "F -1.342 -0.546 0.533", "N -2.472 0.760 -1.772", "F -2.789 2.044 0.857", "O 1.826 -1.794 -0.966", "O 0.696 -1.883 1.384", "O 1.797 -0.020 2.669", "O 0.581 0.601 -1.166", "H -2.908 1.558 -2.245", "H -3.236 0.140 -1.484", "H -1.942 0.252 -2.488", "H 1.566 -2.486 -1.598", "H 2.796 -1.748 -1.009", "H 1.225 0.736 2.408", "H -0.173 -1.461 1.121", "H 1.208 -1.955 0.515", "H 1.184 -1.159 1.966", "H 1.721 -0.089 3.635", "H 1.023 1.122 -1.855", "H 1.026 -0.287 -1.127"], "saddle 2": ["F -2.118 -0.943 -2.338", "Zr -1.616 -0.189 -0.585", "F -2.764 -1.443 0.415", "F 0.089 0.485 -1.514", "N -0.264 -2.826 -1.226", "F -2.977 1.201 -0.882", "O -0.081 -1.066 0.878", "O 1.346 1.850 1.885", "O 2.220 1.181 -0.412", "O -1.204 1.386 0.997", "H 0.095 -2.535 -2.138", "H -1.151 -3.304 -1.400", "H 1.936 1.492 0.532", "H 0.147 -1.855 0.323", "H 0.745 -0.589 1.060", "H 0.381 -3.544 -0.883", "H 1.371 0.909 -0.911", "H 2.628 1.933 -0.881", "H 1.524 2.767 2.157", "H 1.666 1.290 2.613", "H -0.313 1.560 1.392", "H -1.658 2.241 0.918"], "the products' complex": ["F 0.630 1.472 -1.173", "Zr -1.370 1.340 -1.346", "F -1.792 3.260 -1.454", "F -3.240 0.715 -1.099", "N 2.111 -0.085 0.570", "F -1.305 1.037 -3.292", "O -1.306 1.653 0.895", "O -0.027 -0.062 2.490", "O -0.975 -0.822 -0.881", "O 1.269 -2.243 -1.139", "H 1.474 -0.126 1.390", "H 3.074 0.098 0.868", "H -0.484 -0.913 2.587", "H -2.096 1.982 1.352", "H -0.857 1.008 1.512", "H 2.050 -0.979 0.050", "H -0.141 -1.355 -1.012", "H -1.706 -1.447 -0.759", "H 0.112 0.259 3.396", "H 1.769 0.662 -0.062", "H 1.632 -2.289 -2.039", "H 1.177 -3.166 -0.852"]}, "run_times": ["search by a learned potential (OrbMol-v2) plus a model of solvation, 5 runs (15 to 22 atoms): 225 to 1,156 s each on 16 vCPUs (AMD EPYC, Intel Xeon).", "convergence of saddles, with the descents to their ends, by B3LYP-D4 in C-PCM water, in PySCF, 5 runs (22 atoms): 554 to 1,440 s each on 8 vCPUs (AMD EPYC, Intel Xeon).", "relaxation of the lowest candidates by B3LYP-D4 in C-PCM water, in PySCF, 3 runs (22 atoms): 358 to 432 s each on 8 vCPUs (AMD EPYC, Intel Xeon).", "vibrations by B3LYP-D4 in C-PCM water, in PySCF, 7 runs (22 atoms): 408 to 658 s each on 16 vCPUs (AMD EPYC, Intel Xeon).", "def2-TZVPD single points in PySCF, in four functionals in SMD water, and in ωB97M-V also in C-PCM and a vacuum, 13 runs (2 to 22 atoms): 11 to 787 s each on 4 vCPUs (AMD EPYC, Intel Xeon).", "search by a learned potential (OrbMol-v2) plus a model of solvation, 4 runs (2 to 7 atoms): 11 to 141 s each on 4 vCPUs (AMD EPYC).", "relaxation of the lowest candidates by B3LYP-D4 in C-PCM water, in PySCF, 9 runs (2 to 15 atoms): 12 to 165 s each on 4 vCPUs (AMD EPYC, Intel Xeon).", "vibrations by B3LYP-D4 in C-PCM water, in PySCF, 5 runs (2 to 15 atoms): 7 to 311 s each on 4 vCPUs (AMD EPYC)."]}